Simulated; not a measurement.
{"step": "cyclo[CCCHCHCH]* → CCHCHCHC*", "face": "TaSi₂(10-12)", "about": "Part of a network of reactions for the thermal atomic layer deposition of TaSi2 on itself. The slab was cut from the crystal at rev-vdW-DF2's lattice (a = 4.800, c = 6.586 Å), and is 7.6 Å thick, with its lowest 52% of atoms held and Si outermost. In rev-vdW-DF2 it had the lowest surface energy of 24 endings of 6 low-index faces that aren't polar, each in its smallest cell, at chemical potentials midway between those of the film's equilibria with its two neighbouring solids. In rev-vdW-DF2's tests of this slab with Cl, CO and an adatom, a finer k-mesh than the energies' moved an energy of adsorption by up to 0.009 eV (0.6%), a wider cell (where the site was the same) by 0.01 eV (0.7%), and more held layers by 0.06 eV (3.8%), where the percentages are of those energies' mean size.", "method": "Plane-wave PAW DFT in our DFT code. rev-vdW-DF2 made the structures and vibrations, from starts that learned potentials proposed, and r²SCAN+rVV10, optB88-vdW and RPBE are single points on those structures. optB88-vdW is close kin to rev-vdW-DF2, so their agreement shows little, and RPBE has no dispersion, so it binds large fragments too weakly. A star marks what is adsorbed. Each fragment is alone in its cell on a clean face, where a film that grows is crowded and rough. Energies are electronic, with no zero-point energy unless they say so. The slab is Ta27Si60, with its lowest 45 atoms held, in a cell of 1.53 nm² by 25 Å, with a dipole correction. Its k-mesh is 2×2 shifted for structures and 3×3 shifted for energies, which are extrapolated from a Gaussian smearing of 0.2 eV. Each energy had a search for lower electronic states. rev-vdW-DF2's also tested for a magnet, and the other methods have spin only where it found one. Wavenumbers are with the slab held still, so by the reduced mass the stretch of a bond to one of its atoms is too low, by up to about half where that atom is much the lighter. Reactants and products are each at their lowest found, and apart, from runs that aren't among those timed here. Atoms count as bonded within 1.22 times the sum of their covalent radii plus 0.1 Å, and hollows of different stacking aren't told apart.", "search": "The learned potential PET-MAD began 18 scans and 40 guesses with the bonds half made, and refined the lowest, which it also tried at 24 other places. Another learned potential climbed from 32 copies of the lowest tops. DFT tried 4 of the lowest paths, and a lower one may exist. Moves between sites and conformers are taken to be faster than the step. One calculator jumped between all these structures, which is the likely cause of any warning on its trajectory's energy.", "known_errors": ["Against 15 barriers of small molecules on Ru, Rh, Ir and NiAl, derived from measurements (three are those of functionals that match molecular beams, one of them RPBE), the mean absolute error was 0.41 eV (46% of the mean size) in rev-vdW-DF2, 0.50 (55%) in r²SCAN+rVV10, 0.35 (39%) in optB88-vdW and 0.16 (18%) in RPBE. On average rev-vdW-DF2 put the 7 from the gas 0.56 eV (77%) too low, the 5 splittings on the surface 0.29 eV (31%) too low and the 3 recombinations 0.28 eV (22%) too high. In rev-vdW-DF2, 29 differences between them of over 0.2 eV (0.87 on average) were 58% off, and 86% had the right sign. So rev-vdW-DF2 missed our pass mark (0.2 eV and 25%, with differences under 50% off and 85% right in sign). RPBE met it. Trends between faces are barely tested. No measured case had a halogen, a precursor or a large ligand, or was on Mo or a silicide.", "A random 162 steps were searched again on PET-MAD alone, about three times as hard and from another seed. In rev-vdW-DF2 its top was over 0.1 eV lower (about 14% of a typical barrier) in 24, and that much higher in 11. Only 10 of the lower ones were converged saddles that lead to the products, and those were at most 0.5 eV lower.", "As a test of the program alone, VASP made r²SCAN+rVV10 single points on the same structures for 1099 steps of smaller fragments without spin. Its barriers differed from our DFT code's by a mean 0.004 eV (0.6% of their mean size), and by at most 0.03."], "outcome": "The top is a saddle that was converged on DFT's forces, with a negative curvature along its mode. DFT relaxations from its two sides gave the structures before and after it. Those could stop at 0.05 eV/Å, so either may be a shelf and no true minimum.", "top_above_the_reactants_eV": {"rev-vdW-DF2": 1.15, "r²SCAN+rVV10": 1.41, "optB88-vdW": 1.11, "RPBE": 1.08, "range": "0.33 eV, 28% of their mean size (0.30 eV without RPBE)"}, "reaction_energy_eV": {"rev-vdW-DF2": -0.02, "r²SCAN+rVV10": 0.1, "optB88-vdW": -0.02, "RPBE": 0.14, "range": "0.16 eV, of values near zero (0.12 eV without RPBE)", "signs": "too near zero to tell"}, "rates": {"about": "By transition-state theory, at kT/h over the highest in free energy of the top and the two sides, with no tunnelling, diffusion or count of equivalent paths. Where two fragments meet, a constant is per site, and is to be multiplied by both coverages. The adsorbate's atoms vibrate harmonically on a rigid slab, with imaginary modes and those under 50 cm⁻¹ raised to that, which understates the entropy of what is loosely bound.", "°C": [200, 300, 400], "forward": {"rev-vdW-DF2_zero_point_change_to_the_top_eV": -0.12, "rev-vdW-DF2_prefactor_over_the_top_at_300_°C_per_s": "7.4e+13", "log10_rate_constant_per_s": {"rev-vdW-DF2": [2.7, 4.8, 6.2], "r²SCAN+rVV10": [0.0, 2.5, 4.3], "optB88-vdW": [3.1, 5.1, 6.5], "RPBE": [3.4, 5.4, 6.7], "range": [3.4, 2.9, 2.4], "range_without_RPBE": [3.1, 2.6, 2.2]}}, "backward": {"rev-vdW-DF2_zero_point_change_to_the_top_eV": -0.04, "rev-vdW-DF2_prefactor_over_the_top_at_300_°C_per_s": "5.5e+13", "log10_rate_constant_per_s": {"rev-vdW-DF2": [1.6, 3.8, 5.3], "r²SCAN+rVV10": [0.1, 2.5, 4.3], "optB88-vdW": [2.0, 4.1, 5.6], "RPBE": [4.0, 5.8, 7.0], "range": [3.9, 3.3, 2.7], "range_without_RPBE": [1.9, 1.6, 1.3]}}}, "in_rev-vdW-DF2": {"apart": {"cyclo[CCCHCHCH]*": "C to 1 Si and 1 Ta (×2); C to 1 Ta (×3)", "CCHCHCHC*": "C to 1 Si and 2 Ta; C to 1 Ta; C to 1 Si (×2); C to 2 Si and 1 Ta"}, "along_the_path": {"before": {"eV_against_the_top_on_the_structures_mesh": -0.78, "parting_C1–C2_Å": 1.45, "bonded": "C to 1 Si and 1 Ta; C to 1 Si and 2 Ta; C to 1 Si"}, "top": {"eV_against_the_top_on_the_structures_mesh": 0.0, "parting_C1–C2_Å": 1.98, "bonded": "C to 1 Si and 1 Ta; C to 1 Si and 2 Ta"}, "after": {"eV_against_the_top_on_the_structures_mesh": -0.54, "parting_C1–C2_Å": 2.83, "bonded": "C to 2 Si and 1 Ta; C to 1 Si and 2 Ta"}}, "at_the_top": {"bonds_to_the_slab_Å": {"C1–Si(s)": [1.95], "C1–Ta(s)": [2.15], "C2–Si(s)": [1.91], "C2–Ta(s)": [2.29, 2.37]}, "own_bonds_Å": {"C2–C3": 1.43, "C3–H4": 1.09, "C3–C5": 1.38, "C5–H6": 1.09, "C1–C7": 1.39, "C5–C7": 1.4, "C7–H8": 1.09}, "bader_charge_e": -1.9, "bader_charges_e": {"C1": -0.93, "C2": -1.13, "C3": 0.0, "H4": 0.04, "C5": -0.01, "H6": 0.05, "C7": 0.01, "H8": 0.06}, "work_function_eV": {"clean": 4.94, "with_it": 4.52}, "d_band_centre_of_the_bonded_atoms_when_clean_eV": 0.59, "largest_move_of_a_slab_atom_Å": 0.18, "wavenumbers_cm-1": "325i 81 146 190 273 308 336 481 523 696 733 809 840 899 1072 1073 1151 1216 1328 1401 1474 3065 3069 3121", "structure_Å": "C1 0.00 0.00 0.69; C2 -1.76 -0.83 0.32; C3 -2.30 -0.58 1.62; H4 -3.31 -0.92 1.86; C5 -1.49 0.04 2.55; H6 -1.79 0.27 3.57; C7 -0.24 0.37 2.01; H8 0.50 0.95 2.57; Ta(s) 0.00 -1.18 -1.11; Si(s) 0.89 1.34 -0.41; Ta(s) -2.98 -0.04 -1.55; Si(s) -2.45 -2.47 -0.37"}}, "doubts": ["Some of these results are doubtful; see the notes after them."], "notes_on_the_results": {"doubts": ["cyclo[CCCHCHCH]* moves an atom of the slab by 1.06 Å, so it doesn't simply lie on the face as that was cut."]}, "run_times": ["a search for a fragment's poses with the learned potential PET-MAD (95 atoms): 730 s on 16 vCPUs (Intel Xeon).", "a search for a step's saddles with the learned potential PET-MAD (95 atoms): 859 s on 16 vCPUs (AMD EPYC).", "rev-vdW-DF2 search for a saddle and its ends in our DFT code, with the learned potential PET-MAD choosing the steps, 2 runs (95 atoms): 803 to 1,577 s each on 16 vCPUs (AMD EPYC).", "rev-vdW-DF2 relaxation of a slab in our DFT code (87 atoms): 36 s on 16 vCPUs (AMD EPYC).", "rev-vdW-DF2 single point on a slab in our DFT code, with a search for lower electronic states, 3 runs (87 to 95 atoms): 24 to 328 s each on 16 vCPUs (AMD EPYC).", "r²SCAN+rVV10 single point on a slab in our DFT code, with a search for lower electronic states, 2 runs (87 to 95 atoms): 135 to 325 s each on 16 vCPUs (AMD EPYC, Intel Xeon).", "optB88-vdW single point on a slab in our DFT code, with a search for lower electronic states, 2 runs (87 to 95 atoms): 43 to 63 s each on 16 vCPUs (AMD EPYC).", "RPBE single point on a slab in our DFT code, with a search for lower electronic states, 2 runs (87 to 95 atoms): 48 to 57 s each on 16 vCPUs (AMD EPYC).", "searches for saddles and their ends with a learned potential, and not DFT (95 atoms): 17 s on one shared H100.", "rev-vdW-DF2 force constants of an adsorbate by finite differences in our DFT code, 2 runs (95 atoms): 555 to 970 s each on 16 vCPUs (AMD EPYC, Intel Xeon)."]}